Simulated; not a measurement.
{"formula": "Zr2GaN", "space_group": "R3m", "property": "optical response and colour of a metal", "method": {"name": "r²SCAN", "program": "dft", "known_error": "In our tests on 21 metals, its reflectance near 633 nm missed the measured one by 4 percentage points in the median, but by 19 to 28 in copper, TiN and AuAl₂, and in an earlier test by 38 in VN."}, "notes": ["The spectrum is that of independent particles, without local fields or spin–orbit coupling. The free electrons' damping isn't calculated, but taken as 0.1 eV. The transitions between bands are smeared by 0.1 eV, and their lifetimes, which would smooth peaks and dips, are left out.", "A reflectance is a flat surface's at normal incidence, and the colour is that of its mirror reflection in daylight. They and ε are means over polarisations. The film is free-standing and has that mean ε, and the sunlight is AM1.5G. The sphere is far smaller than the wavelength, and a value for a range is a mean over photon energy.", "The lowest plasmon is taken as the first energy at which ε₁ rises through zero with an ε₂ under 2, or under 5 if that zero is sharp. The strongest peak of energy loss can lie far higher. Over 8 eV ε₁ often grazes zero, so the plasmon can be many eV wide, and another zero could have counted. Its energy hasn't been tested against measurement."], "caution": "The crystal's structure or ground state is in some doubt; see the notes after the results.", "structure": {"cell": {"a": 3.249, "c": 21.187}, "sites": [["Zr", "3a", 0, 0, 0], ["Zr", "3a", 0, 0, 0.213], ["Ga", "3a", 0, 0, 0.4392], ["N", "3a", 0, 0, 0.6078]], "relaxed_in": "r²SCAN", "starting_structure": "a calculated one from the Alexandria database"}, "values": {"unscreened_plasma_energy_of_free_electrons_eV": 3.96, "least_unscreened_plasma_energy_over_polarisations_eV": 2.97, "polarisation_of_plasmon_and_onset": "across c", "lowest_plasmon_eV": 15.39, "interband_onset_eV": null, "reflectance_percent": {"450 nm": 49, "550 nm": 50, "633 nm": 51, "650 nm": 50}, "permittivity_at_633_nm": {"ε1": 4.1, "ε2": 20}, "interband_ε2": {"0.5 eV": 25, "0.75 eV": 20, "1 eV": 30, "1.25 eV": 29, "1.5 eV": 23, "2 eV": 20, "3 eV": 14, "5 eV": 7.7}, "colour_CIELAB": {"L*": 76, "a*": -1, "b*": 1, "C*": 1}, "sunlight_absorbed_by_an_opaque_piece_percent": 46, "daylight_through_a_10_nm_film_percent": 23, "width_of_hyperbolic_range_eV": 0.0, "absorption_of_a_small_sphere_in_water_um2_per_um3": {"400 to 700 nm": 14, "700 to 1350 nm": 5.3}, "mean_interband_ε2_from_800_to_2500_nm": 25}, "ground_state": {"method": "r²SCAN", "program": "dft", "energy_above_hull_meV_per_atom": 96, "magnetic_order": "none"}, "notes_on_the_results": {"notes": ["The free electrons' plasma energy is 3.96 eV (4.4 across c and 3.0 along c). The plasmon is given for light polarised across c, where the crystal conducts best. That polarisation's ε₁ first rises through zero at 0.80 eV, but with an ε₂ of 22 that is too damped to count as a plasmon. The lowest zero that is sharp, or has little loss, is the plasmon at 15.39 eV.", "Up to 8 eV, the mean ε₂ of the transitions between bands has local peaks of 30 at 1.1 eV and 11 at 5.8 eV. For light polarised across c, the ε₂ of the transitions between bands is already over 1 at 0.3 eV, the lowest energy that is looked at, so no onset is given. A clear window, in which it stays under 1 just above the plasmon, is looked for only where the plasmon lies under 5 eV.", "The absorption of a small sphere of it in water has no strong, clear peak between 0.5 and 5 eV, but rises to 46 μm² per μm³ by 5 eV. The sphere's plasmon needs ε₁ near −3.5 and a small ε₂.", "From 3.02 eV to 3.54 eV, ε₁ is negative for one polarisation and positive for another, and that is the widest of several such stretches. But to count as hyperbolic it has to be larger in size than ε₂ in both, and no such range is 0.05 eV wide. Within that stretch it comes nearest at 3.33 eV, where ε is −0.88 + 13i across c and 0.89 + 13i along c.", "The remaining notes are on the crystal's structure and ground state.", "Another structure of this formula, one built by analogy with a form of Zr₂InN, in space group P6_3/mmc, lies 26 meV per atom below the crystal."]}, "run_times": {"this_property": ["r²SCAN single point with independent-particle optics (4 atoms, 968 k-points, 31 empty bands): 8.8 min on 4 vCPUs (AMD EPYC)."]}}